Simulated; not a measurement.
{"formula": "La6Ag5Au", "space_group": "Cmmm", "property": "relaxed structure and formation energy", "method": {"name": "r²SCAN", "program": "dft", "known_error": "On alloys and other crystals with few anions or none in our tests, it missed measured formation enthalpies by 0.05 eV per atom and volumes by 1.5% on average. Its competing phases and elements may have used any of our builds. Put on one zero, their energies agreed within 0.13 meV per atom in nine of ten, but about one magnetic run in fifty ended in another state."}, "notes": ["A learned potential took the relaxation's first steps, and DFT finished it. No distortion of lower symmetry was looked for, except any that an order of spins or orbitals brings, so the crystal may be unstable against one.", "The values with spin–orbit coupling rest on a further run, with no atom moved. All the others leave it out.", "The hull is built from a list of measured and predicted phases of these elements, in the same method. Most of those were relaxed by a learned potential and then loosely by DFT, which in a few left the potential's cell as it was.", "In our tests the cohesive energies of 22 transition metals missed by 0.4 eV per atom on average, and a compound carries its elements' errors in proportion.", "The states at the Fermi level are averaged over about 0.1 eV.", "A label such as La1 counts that element's sites, in the structure's order.", "The formation energy is relative to double hcp La, fcc Ag and fcc Au.", "Our list of phases has no other structure of this formula, so none was compared."], "structure": {"cell": {"a": 5.375, "b": 16.158, "c": 7.626}, "sites": [["La", "4k", 0, 0, 0.2562], ["La", "8n", 0, 0.3365, 0.2511], ["Ag", "2b", 0.5, 0, 0], ["Ag", "4i", 0, 0.1675, 0], ["Ag", "4j", 0, 0.1735, 0.5], ["Au", "2c", 0.5, 0, 0.5]], "relaxed_in": "r²SCAN", "before_relaxation": {"source": "a calculated one from the Alexandria database", "space_group": "Cmmm", "cell": {"a": 5.427, "b": 16.269, "c": 7.556}, "sites": [["La", "4k", 0, 0, 0.2558], ["La", "8n", 0, 0.3364, 0.2515], ["Ag", "2b", 0.5, 0, 0], ["Ag", "4i", 0, 0.1674, 0], ["Ag", "4j", 0, 0.1726, 0.5], ["Au", "2c", 0.5, 0, 0.5]]}}, "values": {"formation_energy_eV_per_atom": -0.359, "energy_above_hull_meV_per_atom": 15, "cohesive_energy_eV_per_atom": 3.81, "band_gap_eV": 0.0, "states_at_fermi_level_per_eV_per_atom": 0.8, "unenhanced_sommerfeld_coefficient_mJ_per_K2_per_mol_of_atoms": 1.88, "density_g_per_cm3": 7.87, "volume_Å3_per_atom": 27.59, "magnetic_order": "none", "formation_energy_with_spin_orbit_eV_per_atom": -0.365, "band_gap_with_spin_orbit_eV": 0.0, "states_at_fermi_level_with_spin_orbit_per_eV_per_atom": 0.79, "dimensions_of_bonding": 3, "is_polar": false, "nearest_neighbours_Å": {"La–Ag": 3.25, "La–Au": 3.25}, "neighbours": {"La1": "2 Au at 3.27 Å, 6 Ag (2 at 3.32, 2 at 3.34 and 2 at 3.36 Å) and 6 La (1 at 3.72, 4 at 3.77 and 1 at 3.91 Å)", "La2": "7 Ag at 3.25 to 3.33 Å, 1 Au at 3.25 Å and 6 La at 3.77 to 3.88 Å", "Ag1": "8 La (4 at 3.26 and 4 at 3.32 Å)", "Ag2": "8 La (4 at 3.30, 2 at 3.33 and 2 at 3.34 Å) and 6 Ag (2 at 3.78 and 4 at 3.81 Å)", "Ag3": "8 La (2 at 3.25, 4 at 3.29 and 2 at 3.36 Å) and 2 Ag at 3.65 Å", "Au": "8 La (4 at 3.25 and 4 at 3.27 Å) [cube]"}, "shortest_distances_of_other_pairs_Å": {"Ag–Au": 3.81}, "lowest_mixture_of_other_formulas": [{"formula": "La4Ag3Au", "space_group": "Pm", "share_of_atoms": 0.667, "formation_energy_eV_per_atom": -0.427, "structure_is_from": "OQMD"}, {"formula": "LaAg", "space_group": "Pnma", "share_of_atoms": 0.333, "formation_energy_eV_per_atom": -0.268, "structure_is_by_analogy": true}], "energy_above_that_mixture_meV_per_atom": 15}, "notes_on_the_results": {"notes": ["The relaxed crystal is itself among the listed phases, one from Alexandria.", "No lower state came from starting with parallel or opposed spins."]}, "run_times": {"relaxation_and_ground_state": ["The learned potential PET-MAD, first guess at the structure, which DFT may not use (12 atoms): 12 s on 4 vCPUs (AMD EPYC).", "r²SCAN single point, 3 runs (12 atoms): from 19 s (120 k-points, light settings) to 24 s (160 k-points, light settings) on 4 vCPUs (AMD EPYC), summing to 67 s.", "r²SCAN single point, 10 runs: from 11 s (12 atoms, 120 k-points, spin-polarised, light settings) to 31 s (24 atoms, 80 k-points, spin-polarised, light settings) on 16 vCPUs (AMD EPYC), summing to 2.9 min.", "r²SCAN relaxation (12 atoms, 144 k-points, 4 steps): 15 s on 16 vCPUs (AMD EPYC).", "r²SCAN single point with band energies (12 atoms, 144 k-points, bands at 116 k-points): 23 s on 16 vCPUs (AMD EPYC).", "r²SCAN single point with density of states (12 atoms, 72 k-points, 576-point k-mesh for the density of states): 21 s on 16 vCPUs (AMD EPYC).", "r²SCAN+SOC single point with density of states (12 atoms, 72 k-points, 576-point k-mesh for the density of states): 66 s on 16 vCPUs (AMD EPYC).", "Together these used 86 vCPU-minutes."]}}